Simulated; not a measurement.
{"formula": "Ti7As2S2", "space_group": "Imm2", "property": "optical response and colour of a metal", "method": {"name": "r²SCAN", "program": "dft", "known_error": "In our tests on 21 metals, its reflectance near 633 nm missed the measured one by 4 percentage points in the median, but by 19 to 28 in copper, TiN and AuAl₂, and in an earlier test by 38 in VN."}, "notes": ["The spectrum is that of independent particles, without local fields or spin–orbit coupling. The free electrons' damping isn't calculated, but taken as 0.1 eV. The transitions between bands are smeared by 0.1 eV, and their lifetimes, which would smooth peaks and dips, are left out.", "A reflectance is a flat surface's at normal incidence, and the colour is that of its mirror reflection in daylight. They and ε are means over polarisations. The film is free-standing and has that mean ε, and the sunlight is AM1.5G. The sphere is far smaller than the wavelength, and a value for a range is a mean over photon energy.", "The lowest plasmon is taken as the first energy at which ε₁ rises through zero with an ε₂ under 2, or under 5 if that zero is sharp. The strongest peak of energy loss can lie far higher. Over 8 eV ε₁ often grazes zero, so the plasmon can be many eV wide, and another zero could have counted. Its energy hasn't been tested against measurement."], "structure": {"cell": {"a": 3.355, "b": 12.972, "c": 7.736}, "sites": [["Ti", "2a", 0, 0, 0], ["Ti", "4d", 0, 0.121, 0.4082], ["Ti", "4d", 0, 0.3198, 0.6261], ["Ti", "4d", 0, 0.3494, 0.2344], ["As", "2a", 0, 0, 0.6687], ["As", "2b", 0, 0.5, 0.7573], ["S", "4d", 0, 0.2404, 0.9261]], "relaxed_in": "r²SCAN", "starting_structure": "a calculated one from the Alexandria database"}, "values": {"unscreened_plasma_energy_of_free_electrons_eV": 2.32, "least_unscreened_plasma_energy_over_polarisations_eV": 1.7, "polarisation_of_plasmon_and_onset": "along a", "lowest_plasmon_eV": 20.13, "interband_onset_eV": null, "reflectance_percent": {"450 nm": 52, "550 nm": 54, "633 nm": 55, "650 nm": 55}, "permittivity_at_633_nm": {"ε1": 0.7, "ε2": 22}, "interband_ε2": {"0.5 eV": 72, "0.75 eV": 57, "1 eV": 42, "1.25 eV": 33, "1.5 eV": 29, "2 eV": 22, "3 eV": 14, "5 eV": 8.4}, "colour_CIELAB": {"L*": 78, "a*": 0, "b*": 2, "C*": 2}, "sunlight_absorbed_by_an_opaque_piece_percent": 42, "daylight_through_a_10_nm_film_percent": 22, "width_of_hyperbolic_range_eV": 0.0, "absorption_of_a_small_sphere_in_water_um2_per_um3": {"400 to 700 nm": 15, "700 to 1350 nm": 4.6}, "mean_interband_ε2_from_800_to_2500_nm": 45}, "ground_state": {"method": "r²SCAN", "program": "dft", "energy_above_hull_meV_per_atom": 68, "magnetic_order": "none"}, "notes_on_the_results": {"notes": ["The free electrons' plasma energy is 2.32 eV (2.7 along a, 1.7 along b and 2.4 along c). The plasmon is given for light polarised along a, where the crystal conducts best. That polarisation's ε₁ first rises through zero at 0.38 eV, but with an ε₂ of 71 that is too damped to count as a plasmon. The lowest zero that is sharp, or has little loss, is the plasmon at 20.13 eV.", "For light polarised along a, the ε₂ of the transitions between bands is already over 1 at 0.3 eV, the lowest energy that is looked at, so no onset is given. A clear window, in which it stays under 1 just above the plasmon, is looked for only where the plasmon lies under 5 eV.", "At 633 nm, depending on the polarisation, it reflects 56% along a, 54% along b and 53% along c, a contrast of 3 points.", "The absorption of a small sphere of it in water has no strong, clear peak between 0.5 and 5 eV, but rises to 55 μm² per μm³ by 5 eV. The sphere's plasmon needs ε₁ near −3.5 and a small ε₂.", "From 3.91 eV to 6.34 eV, ε₁ is negative for one polarisation and positive for another, and that is the widest of several such stretches. But to count as hyperbolic it has to be larger in size than ε₂ in both, and no such range is 0.05 eV wide. Within that stretch it comes nearest at 5.45 eV, where ε is 1.0 + 7.5i along a, −0.61 + 7.6i along b and −1.3 + 9.1i along c."]}, "run_times": {"this_property": ["r²SCAN single point with independent-particle optics (11 atoms, 400 k-points, 100-point k-mesh for the optics, 151 bands, k·p interpolation between the k-points): 2.8 min on 4 vCPUs (Intel Xeon)."]}}